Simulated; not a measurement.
{"formula": "Zn2Si2As3P", "space_group": "C2", "property": "point defect", "of": {"defect": "O on P's site"}, "method": {"name": "r²SCAN supercell at one k-point, searched from several starting structures in PBEsol, corrected for its size, and set against HSE06's band edges", "program": "VASP 6.6.1, with our DFT code for the band edges and the permittivity, and pydefect 0.10.1 for the correction", "known_error": "Twenty donors' levels were 0.15 eV from measured ones on average, but the seven deeper than 0.1 eV were 0.4 off and the worst 1.4; formation energies were 0.5 eV off for Schottky and Frenkel pairs, nearly all in halides, and a like calculation of neutral oxygen vacancies was 0.8 eV off."}, "notes": ["Charges from +1 to −1 were calculated, in a supercell of 48 atoms whose images lie 10.3 Å apart. There, at one mean-value k-point, away from Γ, VASP relaxed nine defect structures with PBEsol, and then, with r²SCAN, the best at each charge that the defect held. A relaxation stops, often at its first step in the second functional, once it is predicted to gain under 4 meV more in the first or 8 meV in the second, and that gain is counted. One that runs out of steps may have up to 50 meV left. The size correction (after Kumagai and Oba) uses a static permittivity of 12.2 to 12.3 by axis.", "O₂ is taken as no richer than at 1000 K and 1 bar, and all else is at 0 K.", "Only the nearest neighbours are listed, so longer bonds may be left out.", "The remaining notes are on the crystal's structure and ground state.", "The gap in r²SCAN is typically 20 to 30% too narrow, by our tests."], "caution": "Some of these results are doubtful; see the notes after them.", "values": {"host_band_gap_eV": 1.79, "stable_charges": [1, -1], "transition_levels": [{"charges": "+1/-1", "above_valence_band_eV": 1.11, "below_conduction_band_eV": 0.68}], "formation_energy_with_fermi_level_at_valence_band_top_eV": {"+1": 1.32, "0": 3.06, "-1": 3.54}, "formation_energy_with_fermi_level_in_mid_gap_eV": 2.21, "growth_for_these_energies": {"favours_the_defect": "most", "chemical_potentials_from_elements_at_0_K_eV": {"O": -4.53, "P": -0.8}, "in_equilibrium_with": ["elemental Zn", "solid ZnSiAs₂ from the Materials Project", "solid SiO₂ from the Materials Project"]}}, "structure": {"cell": {"a": 12.112, "b": 5.557, "c": 5.537, "beta": 116.85}, "sites": [["Zn", "4c", 0.1212, 0, 0.8621], ["Si", "4c", 0.1232, 0.514, 0.3786], ["As", "2a", 0, 0.2726, 0], ["As", "4c", 0.2499, 0.7599, 0.2611], ["P", "2b", 0, 0.74, 0.5]], "relaxed_in": "r²SCAN", "starting_structure": "a calculated one from the Materials Project"}, "ground_state": {"method": "r²SCAN", "program": "our DFT code", "energy_above_hull_meV_per_atom": 4, "magnetic_order": "none"}, "notes_on_the_results": {"notes": ["Aligned by the mean electrostatic potential, HSE06's valence-band top lies 0.24 eV below r²SCAN's, and its conduction-band bottom 0.12 eV above r²SCAN's, whose gap is 1.43 eV with the supercell's settings. Unless it is said below, a deep level stays put while those edges move, so its depth changes by that edge's shift.", "The level (+1/−1) takes more than one electron at once (negative U), and there the charge 0 lies 0.63 eV higher.", "At a charge of +1, it has 2 Si at 1.70 Å, where P had 2 Si at 2.27 Å and 2 Zn at 2.37 Å (of which 2 Zn are now 3.32 to 3.40 Å away), and lies 0.7 Å off the site. At a charge of −1, it has 1 Si at 1.64 Å and 2 Zn at 2.06 to 2.09 Å, where P had 2 Si at 2.27 Å and 2 Zn at 2.37 Å (of which 1 Si is now 3.09 Å away), and lies 0.9 Å off the site, and one Zn atom has moved 1.2 Å towards the defect's site.", "These energies put the crystal 4 meV per atom above its competing phases of other formulas, which is within the functional's error, so it is taken as level with them, which narrows the chemical potentials' range or fixes them.", "These further numbers aren't settled. At a charge of 0 the search for a trapped electron found one that is bound by 0.23 eV, but only 18% of it lies on its leading atom. The distortion that traps the electron costs 0.58 eV, so that its light would peak at 0.98 eV."]}, "run_times": {"this_property": ["Our DFT code, r²SCAN single point (8 atoms, 60 k-points): 9 s on 4 vCPUs (AMD EPYC).", "Our DFT code, HSE06 single point with band energies (8 atoms, 5×5×5 k-mesh, bands at 3 k-points): 1.8 min on 16 vCPUs (AMD EPYC).", "Our DFT code, r²SCAN single point with band energies (8 atoms, 135 k-points, bands at 4 k-points): 13 s on 4 vCPUs (AMD EPYC).", "Our DFT code, r²SCAN DFPT Γ-point phonons, permittivity and Born charges with their ground state (8 atoms, 128 k-points, 9×9×9 k-mesh for the density and further k-points of its own for the field's response): 88 s on 16 vCPUs (AMD EPYC).", "pydefect, finite-size charge corrections, 11 runs: 1 to 2 s each on 4 vCPUs (Intel Xeon), summing to 21 s.", "Its runs, timed or not, include those on the perfect crystal, and any on an element, but not those behind its hull of competing phases."]}}